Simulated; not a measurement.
{"formula": "Cr2Ni9Zn", "space_group": "P4/mmm", "property": "plasma frequency and Fermi velocity", "method": {"name": "r²SCAN", "program": "The DFT code and BoltzTraP2 26.3.1", "known_error": "In our tests on 28 metals, its plasma frequencies missed the measured ones by 13% in the median and were mostly too high, most of all in the magnets Fe and FeSn, at 1.7 and 2.6 times the measured."}, "notes": ["BoltzTraP2 interpolated the bands from 6561 irreducible k-points. The sums over the Fermi surface are at 300 K, without spin–orbit coupling. The plasma frequency is Drude's, unscreened. All electrons are taken to have one mean free path λ, which isn't calculated. Correlations that make electrons heavier are left out.", "These are the figures of the magnetic order that is given, and can change much with that order.", "The remaining notes are on the crystal's structure and ground state.", "r²SCAN puts the magnetic metals Cr, Fe and Co too low in energy beside many of their compounds, so one that has been made can seem unstable, most of all where that element is among its competing phases.", "r²SCAN can give a metal moments that are too large, or that the real one lacks, and can choose the wrong order."], "caution": "The crystal's structure or ground state is in some doubt; see the notes after the results.", "structure": {"cell": {"a": 3.521, "c": 10.616}, "sites": [["Cr", "2g", 0, 0, 0.3319], ["Ni", "1c", 0.5, 0.5, 0], ["Ni", "2e", 0, 0.5, 0.5], ["Ni", "2h", 0.5, 0.5, 0.3329], ["Ni", "4i", 0, 0.5, 0.1674], ["Zn", "1a", 0, 0, 0]], "relaxed_in": "r²SCAN", "starting_structure": "a calculated one from the Alexandria database"}, "values": {"plasma_frequency_eV": 3.15, "rms_fermi_velocity_1e5_m_per_s": 1.98, "resistivity_times_mean_free_path_1e-16_ohm_m2": 12.5, "lowest_plasma_frequency_eV": 2.78, "highest_plasma_frequency_eV": 3.32, "resistivity_times_mean_free_path_along_best_axis_1e-16_ohm_m2": 11.0, "resistivity_times_mean_free_path_along_worst_axis_1e-16_ohm_m2": 16.9, "spin_polarisation_of_current_percent": 18}, "ground_state": {"method": "r²SCAN", "program": "dft", "energy_above_hull_meV_per_atom": 16, "magnetic_order": "ferrimagnetic", "kind_of_order_is_decided_in_this_method": false}, "notes_on_the_results": {"notes": ["The plasma frequency is 3.32 eV in the ab plane and 2.78 along c, with a root mean square of 3.15.", "The resistivity times λ is 11.0 × 10⁻¹⁶ Ω m² in the ab plane and 16.9 along c, with a harmonic mean of 12.5.", "The mean plasma frequency is 2.42 eV for the majority spin and 2.01 eV for the minority spin, which add in squares. In these sums the two spins have 0.98 and 0.08 states per eV and atom, with root-mean-square velocities of 1.58 and 4.72 × 10⁵ m/s. With one relaxation time, the current's spin polarisation is 18%, in favour of the majority spin.", "The remaining notes are on the crystal's structure and ground state.", "The magnetic order is undecided, since the lowest states are too close to rank with confidence."]}, "run_times": {"this_property": ["r²SCAN single point with band energies, 38 runs (12 atoms, 800 k-points, spin-polarised): from 16 s (bands at 72 k-points) to 1.7 min (bands at 320 k-points) on 16 vCPUs, summing to 24 min.", "BoltzTraP2, band interpolation and Boltzmann transport, 5 runs (12 atoms): from 10 s (25 bands, 72 irreducible k-points) to 62 s (28 bands, 2,464 irreducible k-points) on 4 vCPUs (Intel Xeon), summing to 1.9 min.", "BoltzTraP2, band interpolation and Boltzmann transport (12 atoms, 28 bands, 6,561 irreducible k-points): 5.3 min on 32 vCPUs (AMD EPYC).", "Together these used 9.3 vCPU-hours."]}}